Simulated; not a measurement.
{"formula": "C18H18GeSn", "space_group": "P-1", "property": "band gap", "method": {"name": "HSE06, without phonons or spin–orbit coupling, but for the values that name the coupling", "program": "dft", "known_error": "In our tests on crystals of molecules or rare-gas atoms, HSE06's gap was 2 to 4.6 eV narrower than our G₀W₀'s and 3.8 narrower than one measured band gap, though 0.3 above one edge of absorption."}, "notes": ["HSE06's band edges were sought on its k-mesh, at points where the ground state's bands lie at or near their edges, and where its own levels pointed to a narrower gap. So a place that symmetry doesn't fix is usually taken from those bands, and is only rough.", "The change that spin–orbit coupling makes to the gap is from HSE06 made self-consistent with it.", "Coordinates of k are in the reciprocal axes of the conventional cell."], "values": {"band_gap_eV": 4.95, "gap_type": "indirect", "valence_top_at": "near k = (0.2, 0.45, 0.08)", "conduction_bottom_at": "Γ", "least_direct_gap_eV": 4.99, "least_direct_gap_at": "Γ", "band_gap_with_spin_orbit_eV": 4.94, "least_direct_gap_with_spin_orbit_eV": 4.99}, "structure": {"cell": {"a": 9.561, "b": 9.624, "c": 10.411, "alpha": 73.12, "beta": 64.61, "gamma": 73.88}, "sites": [["Sn", "2i", 0.1544, 0.2055, 0.074], ["Ge", "2i", 0.2813, 0.3894, 0.111], ["C", "2i", 0.0949, 0.7198, 0.8314], ["C", "2i", 0.0907, 0.221, 0.8036], ["C", "2i", 0.1238, 0.2129, 0.6617], ["C", "2i", 0.1545, 0.5869, 0.7819], ["C", "2i", 0.1808, 0.9819, 0.3455], ["C", "2i", 0.201, 0.8046, 0.8154], ["C", "2i", 0.2103, 0.1828, 0.8575], ["C", "2i", 0.2136, 0.9931, 0.1987], ["C", "2i", 0.2132, 0.8468, 0.4322], ["C", "2i", 0.2817, 0.8658, 0.1399], ["C", "2i", 0.2797, 0.7206, 0.3725], ["C", "2i", 0.2779, 0.1673, 0.572], ["C", "2i", 0.3144, 0.7304, 0.2264], ["C", "2i", 0.3161, 0.5393, 0.7175], ["C", "2i", 0.3623, 0.757, 0.7517], ["C", "2i", 0.3644, 0.1354, 0.7666], ["C", "2i", 0.3979, 0.1285, 0.6244], ["C", "2i", 0.4199, 0.6248, 0.7023], ["H", "2i", 0.0301, 0.7421, 0.128], ["H", "2i", 0.0292, 0.2422, 0.6221], ["H", "2i", 0.0754, 0.5185, 0.7925], ["H", "2i", 0.1273, 0.079, 0.3944], ["H", "2i", 0.1589, 0.9094, 0.8509], ["H", "2i", 0.1872, 0.8398, 0.5458], ["H", "2i", 0.2201, 0.3823, 0.275], ["H", "2i", 0.2382, 0.5491, 0.0408], ["H", "2i", 0.3089, 0.8709, 0.0261], ["H", "2i", 0.3045, 0.6155, 0.4404], ["H", "2i", 0.3045, 0.1619, 0.4611], ["H", "2i", 0.3601, 0.4357, 0.6797], ["H", "2i", 0.3677, 0.6324, 0.1794], ["H", "2i", 0.4428, 0.8242, 0.7399], ["H", "2i", 0.4602, 0.1057, 0.8047], ["H", "2i", 0.4598, 0.3485, 0.0589], ["H", "2i", 0.4541, 0.4103, 0.3487], ["H", "2i", 0.4818, 0.9057, 0.4459]], "relaxed_in": "r²SCAN+rVV10", "starting_structure": "a measured one from the Crystallography Open Database"}, "ground_state": {"method": "r²SCAN+rVV10", "program": "dft", "energy_above_hull_meV_per_atom": 218, "band_gap_eV": 4.22, "band_gap_with_spin_orbit_eV": 4.22, "magnetic_order": "none"}, "run_times": {"this_property": ["HSE06 single point with band energies, 2 runs (76 atoms, 8 k-points): 28 s (bands at 6 k-points) and 81 s (bands at 2 k-points) on 32 vCPUs.", "HSE06+SOC single point with band energies (76 atoms, 8 k-points, bands at 2 k-points): 9.8 min on 32 vCPUs (Intel Xeon).", "Together these used 6.2 vCPU-hours."]}}